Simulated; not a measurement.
{"material": "amorphous Lu₀.₇Y₀.₃O₁.₅ on GaN", "family": "amorphous insulators on GaN and silicon carbide", "design": {"channel": "GaN", "host": "Lu", "guest": "Y", "share": 0.3, "nitrogen": 0}, "what": "one periodic stack of amorphous Lu₀.₇Y₀.₃O₁.₅ and GaN(0001), with two interfaces", "formula": "Ga120Lu28Y12H18N120O69", "method": "Quenched from the melt with the learned potential PET-MAD, and partly relaxed in r²SCAN with the channel's inner planes held. The barriers use this stack's line-up, HSE06 edges for the channel, and dielectric-dependent PBE0 edges for the vibrating glass. The channel is two mirrored halves, whose backs are capped with hydrogen and face each other across a gap.", "check_against_measurements": {"summary": "Barriers for holes were compared with 18 photoemission values from three groups, mostly of simple oxides on GaN. A change of insulator within one group's values was 0.63 eV off, against 1.03 eV for predicting no change, but among the metal oxides alone it was hardly better than predicting no change. Barriers for electrons failed the same check (1.6 eV off, no better than no change), and oxynitrides, the interface's own dipole and the other properties are unchecked.", "properties": {"barrier for holes": {"bar": "missed, with an error in a change of 0.63 eV, where 0.5 was allowed and predicting no change gives 1.03", "least_change_taken_as_resolved": "0.65 eV"}}, "failed": {"barrier for electrons": "an error in a change of 1.63 eV, against a bar of 0.50 and 1.60 for predicting no change"}}, "known_limit": "Against 12 measured cases on GaN and SiC, ten of this method's conduction edges were within about 0.8 eV, as often high as low. MgO's was about 3 eV too low, and that of an oxide of Al and Ti 1.5 eV too high. So a change in the barrier for electrons between insulators was no better than predicting none.", "caveats": ["By our own rule, a cell is partly crystallised if its cations' strongest Bragg peak is over half a perfect crystal's. Glassy ones have 0.15 to 0.4 of it, and some lie between.", "The hybrid's gaps of these glasses can miss those of real films by about 2 eV either way. Silica's is 9.9 eV against a measured 8.9 (Afanas'ev and Stesmans, 2000), and MgO's barriers on GaN are 2.3 eV for holes and 0.1 for electrons, against a measured 1.2 and 2.8 (Supardan and colleagues, 2019)."], "quench_ps": 13.8, "partly_crystallised": false, "strongest_bragg_peak_of_the_cations": 0.408, "barriers_ev": {"electrons": 1.145, "holes": 1.454}, "r2scan_gap_at_one_k_point_ev": 2.323, "largest_force_left_ev_angstrom": 0.121, "structure_from_learned_potential": {"lattice_angstrom": [[9.567, 5.524, 0.0], [-9.567, 5.524, 0.0], [0.0, 0.0, 45.402]], "sites_fractional": [["Ga", 0.9999, 0.5018, 0.6181], ["Ga", 0.168, 0.8347, 0.6153], ["Ga", 0.9999, 0.9998, 0.6178], ["Ga", 0.1562, 0.3244, 0.6171], ["Ga", 0.3344, 0.6696, 0.6171], ["Ga", 0.3322, 0.169, 0.6166], ["Ga", 0.5008, 0.5066, 0.6179], ["Ga", 0.6679, 0.8388, 0.6188], ["Ga", 0.5, 0.0056, 0.6183], ["Ga", 0.6688, 0.3389, 0.6175], ["Ga", 0.8328, 0.6705, 0.6187], ["Ga", 0.8331, 0.1715, 0.6178], ["N", 0.1674, 0.6667, 0.6032], ["N", 0.335, 0.0038, 0.603], ["N", 0.1647, 0.1641, 0.6026], ["N", 0.3289, 0.498, 0.6047], ["N", 0.5007, 0.8373, 0.6042], ["N", 0.5006, 0.3384, 0.6043], ["N", 0.6664, 0.6717, 0.604], ["N", 0.8343, 0.0035, 0.6043], ["N", 0.6661, 0.1711, 0.6037], ["N", 0.8342, 0.5045, 0.6039], ["N", 0.999, 0.8334, 0.6035], ["N", 0.9971, 0.3361, 0.6031], ["Ga", 0.1666, 0.666, 0.5604], ["Ga", 0.3342, 0.0007, 0.5603], ["Ga", 0.1662, 0.166, 0.5602], ["Ga", 0.3327, 0.4995, 0.5611], ["Ga", 0.5005, 0.8341, 0.561], ["Ga", 0.5004, 0.3342, 0.5609], ["Ga", 0.6669, 0.6675, 0.561], ["Ga", 0.8335, 0.0004, 0.5611], ["Ga", 0.6667, 0.1672, 0.5608], ["Ga", 0.8337, 0.5008, 0.561], ["Ga", 0.9993, 0.8332, 0.5606], ["Ga", 0.9994, 0.3338, 0.5605], ["N", 0.0, 0.5, 0.5467], ["N", 0.1667, 0.8333, 0.5467], ["N", 0.0, 0.0, 0.5467], ["N", 0.1667, 0.3333, 0.5467], ["N", 0.3333, 0.6667, 0.5467], ["N", 0.3333, 0.1667, 0.5467], ["N", 0.5, 0.5, 0.5467], ["N", 0.6667, 0.8333, 0.5467], ["N", 0.5, 0.0, 0.5467], ["N", 0.6667, 0.3333, 0.5467], ["N", 0.8333, 0.6667, 0.5467], ["N", 0.8333, 0.1667, 0.5467], ["Ga", 0.0, 0.5, 0.5036], ["Ga", 0.1667, 0.8333, 0.5036], ["Ga", 0.0, 0.0, 0.5036], ["Ga", 0.1667, 0.3333, 0.5036], ["Ga", 0.3333, 0.6667, 0.5036], ["Ga", 0.3333, 0.1667, 0.5036], ["Ga", 0.5, 0.5, 0.5036], ["Ga", 0.6667, 0.8333, 0.5036], ["Ga", 0.5, 0.0, 0.5036], ["Ga", 0.6667, 0.3333, 0.5036], ["Ga", 0.8333, 0.6667, 0.5036], ["Ga", 0.8333, 0.1667, 0.5036], ["N", 0.1667, 0.6667, 0.4895], ["N", 0.3333, 1.0, 0.4895], ["N", 0.1667, 0.1667, 0.4895], ["N", 0.3333, 0.5, 0.4895], ["N", 0.5, 0.8333, 0.4895], ["N", 0.5, 0.3333, 0.4895], ["N", 0.6667, 0.6667, 0.4895], ["N", 0.8333, 1.0, 0.4895], ["N", 0.6667, 0.1667, 0.4895], ["N", 0.8333, 0.5, 0.4895], ["N", 0.0, 0.8333, 0.4895], ["N", 1.0, 0.3333, 0.4895], ["Ga", 0.1667, 0.6667, 0.4464], ["Ga", 0.3333, 1.0, 0.4464], ["Ga", 0.1667, 0.1667, 0.4464], ["Ga", 0.3333, 0.5, 0.4464], ["Ga", 0.5, 0.8333, 0.4464], ["Ga", 0.5, 0.3333, 0.4464], ["Ga", 0.6667, 0.6667, 0.4464], ["Ga", 0.8333, 1.0, 0.4464], ["Ga", 0.6667, 0.1667, 0.4464], ["Ga", 0.8333, 0.5, 0.4464], ["Ga", 0.0, 0.8333, 0.4464], ["Ga", 1.0, 0.3333, 0.4464], ["N", 0.0, 0.5, 0.4323], ["N", 0.1667, 0.8333, 0.4323], ["N", 0.0, 0.0, 0.4323], ["N", 0.1667, 0.3333, 0.4323], ["N", 0.3333, 0.6667, 0.4323], ["N", 0.3333, 0.1667, 0.4323], ["N", 0.5, 0.5, 0.4323], ["N", 0.6667, 0.8333, 0.4323], ["N", 0.5, 0.0, 0.4323], ["N", 0.6667, 0.3333, 0.4323], ["N", 0.8333, 0.6667, 0.4323], ["N", 0.8333, 0.1667, 0.4323], ["Ga", 0.0, 0.5, 0.3892], ["Ga", 0.1667, 0.8333, 0.3892], ["Ga", 0.0, 0.0, 0.3892], ["Ga", 0.1667, 0.3333, 0.3892], ["Ga", 0.3333, 0.6667, 0.3892], ["Ga", 0.3333, 0.1667, 0.3892], ["Ga", 0.5, 0.5, 0.3892], ["Ga", 0.6667, 0.8333, 0.3892], ["Ga", 0.5, 0.0, 0.3892], ["Ga", 0.6667, 0.3333, 0.3892], ["Ga", 0.8333, 0.6667, 0.3892], ["Ga", 0.8333, 0.1667, 0.3892], ["N", 0.1667, 0.6667, 0.3751], ["N", 0.3333, 1.0, 0.3751], ["N", 0.1667, 0.1667, 0.3751], ["N", 0.3333, 0.5, 0.3751], ["N", 0.5, 0.8333, 0.3751], ["N", 0.5, 0.3333, 0.3751], ["N", 0.6667, 0.6667, 0.3751], ["N", 0.8333, 1.0, 0.3751], ["N", 0.6667, 0.1667, 0.3751], ["N", 0.8333, 0.5, 0.3751], ["N", 0.0, 0.8333, 0.3751], ["N", 1.0, 0.3333, 0.3751], ["H", 0.3333, 1.0, 0.3526], ["H", 0.1667, 0.1667, 0.3526], ["H", 0.3333, 0.5, 0.3526], ["H", 0.5, 0.8333, 0.3526], ["H", 0.6667, 0.6667, 0.3526], ["H", 0.6667, 0.1667, 0.3526], ["H", 0.8333, 0.5, 0.3526], ["H", 0.0, 0.8333, 0.3526], ["H", 1.0, 0.3333, 0.3526], ["Ga", 0.9993, 0.4955, 0.9998], ["Ga", 0.1676, 0.8322, 0.9999], ["Ga", 0.0075, 0.9985, 0.9981], ["Ga", 0.1659, 0.3319, 0.9997], ["Ga", 0.3335, 0.6645, 0.008], ["Ga", 0.3352, 0.1688, 0.9991], ["Ga", 0.502, 0.5003, 0.9992], ["Ga", 0.672, 0.8301, 0.0004], ["Ga", 0.4926, 0.9956, 0.9999], ["Ga", 0.6674, 0.3275, 0.9985], ["Ga", 0.8333, 0.6618, 0.9985], ["Ga", 0.8365, 0.1627, 0.9997], ["N", 0.1663, 0.6644, 0.0147], ["N", 0.3299, 0.9999, 0.0147], ["N", 0.1686, 0.1675, 0.014], ["N", 0.3351, 0.498, 0.0146], ["N", 0.5027, 0.8319, 0.0139], ["N", 0.5032, 0.3338, 0.0134], ["N", 0.6685, 0.6629, 0.0143], ["N", 0.8379, 0.9976, 0.0138], ["N", 0.6664, 0.1606, 0.0132], ["N", 0.8327, 0.4952, 0.0137], ["N", 0.9988, 0.8281, 0.0135], ["N", 0.9994, 0.3305, 0.0144], ["Ga", 0.1646, 0.6666, 0.0581], ["Ga", 0.3326, 0.0005, 0.0572], ["Ga", 0.1668, 0.1661, 0.0567], ["Ga", 0.3337, 0.4976, 0.0581], ["Ga", 0.5025, 0.8354, 0.0579], ["Ga", 0.5006, 0.333, 0.0565], ["Ga", 0.6674, 0.6658, 0.057], ["Ga", 0.835, 0.0003, 0.0567], ["Ga", 0.6673, 0.1667, 0.0566], ["Ga", 0.8327, 0.4994, 0.0566], ["Ga", 0.9992, 0.8328, 0.0565], ["Ga", 0.9998, 0.3328, 0.0571], ["N", 0.0, 0.5, 0.0713], ["N", 0.1667, 0.8333, 0.0713], ["N", 0.0, 0.0, 0.0713], ["N", 0.1667, 0.3333, 0.0713], ["N", 0.3333, 0.6667, 0.0713], ["N", 0.3333, 0.1667, 0.0713], ["N", 0.5, 0.5, 0.0713], ["N", 0.6667, 0.8333, 0.0713], ["N", 0.5, 0.0, 0.0713], ["N", 0.6667, 0.3333, 0.0713], ["N", 0.8333, 0.6667, 0.0713], ["N", 0.8333, 0.1667, 0.0713], ["Ga", 0.0, 0.5, 0.1144], ["Ga", 0.1667, 0.8333, 0.1144], ["Ga", 0.0, 0.0, 0.1144], ["Ga", 0.1667, 0.3333, 0.1144], ["Ga", 0.3333, 0.6667, 0.1144], ["Ga", 0.3333, 0.1667, 0.1144], ["Ga", 0.5, 0.5, 0.1144], ["Ga", 0.6667, 0.8333, 0.1144], ["Ga", 0.5, 0.0, 0.1144], ["Ga", 0.6667, 0.3333, 0.1144], ["Ga", 0.8333, 0.6667, 0.1144], ["Ga", 0.8333, 0.1667, 0.1144], ["N", 0.1667, 0.6667, 0.1285], ["N", 0.3333, 1.0, 0.1285], ["N", 0.1667, 0.1667, 0.1285], ["N", 0.3333, 0.5, 0.1285], ["N", 0.5, 0.8333, 0.1285], ["N", 0.5, 0.3333, 0.1285], ["N", 0.6667, 0.6667, 0.1285], ["N", 0.8333, 1.0, 0.1285], ["N", 0.6667, 0.1667, 0.1285], ["N", 0.8333, 0.5, 0.1285], ["N", 0.0, 0.8333, 0.1285], ["N", 1.0, 0.3333, 0.1285], ["Ga", 0.1667, 0.6667, 0.1716], ["Ga", 0.3333, 1.0, 0.1716], ["Ga", 0.1667, 0.1667, 0.1716], ["Ga", 0.3333, 0.5, 0.1716], ["Ga", 0.5, 0.8333, 0.1716], ["Ga", 0.5, 0.3333, 0.1716], ["Ga", 0.6667, 0.6667, 0.1716], ["Ga", 0.8333, 1.0, 0.1716], ["Ga", 0.6667, 0.1667, 0.1716], ["Ga", 0.8333, 0.5, 0.1716], ["Ga", 0.0, 0.8333, 0.1716], ["Ga", 1.0, 0.3333, 0.1716], ["N", 0.0, 0.5, 0.1857], ["N", 0.1667, 0.8333, 0.1857], ["N", 0.0, 0.0, 0.1857], ["N", 0.1667, 0.3333, 0.1857], ["N", 0.3333, 0.6667, 0.1857], ["N", 0.3333, 0.1667, 0.1857], ["N", 0.5, 0.5, 0.1857], ["N", 0.6667, 0.8333, 0.1857], ["N", 0.5, 0.0, 0.1857], ["N", 0.6667, 0.3333, 0.1857], ["N", 0.8333, 0.6667, 0.1857], ["N", 0.8333, 0.1667, 0.1857], ["Ga", 0.0, 0.5, 0.2288], ["Ga", 0.1667, 0.8333, 0.2288], ["Ga", 0.0, 0.0, 0.2288], ["Ga", 0.1667, 0.3333, 0.2288], ["Ga", 0.3333, 0.6667, 0.2288], ["Ga", 0.3333, 0.1667, 0.2288], ["Ga", 0.5, 0.5, 0.2288], ["Ga", 0.6667, 0.8333, 0.2288], ["Ga", 0.5, 0.0, 0.2288], ["Ga", 0.6667, 0.3333, 0.2288], ["Ga", 0.8333, 0.6667, 0.2288], ["Ga", 0.8333, 0.1667, 0.2288], ["N", 0.1667, 0.6667, 0.2429], ["N", 0.3333, 1.0, 0.2429], ["N", 0.1667, 0.1667, 0.2429], ["N", 0.3333, 0.5, 0.2429], ["N", 0.5, 0.8333, 0.2429], ["N", 0.5, 0.3333, 0.2429], ["N", 0.6667, 0.6667, 0.2429], ["N", 0.8333, 1.0, 0.2429], ["N", 0.6667, 0.1667, 0.2429], ["N", 0.8333, 0.5, 0.2429], ["N", 0.0, 0.8333, 0.2429], ["N", 1.0, 0.3333, 0.2429], ["H", 0.3333, 1.0, 0.2654], ["H", 0.1667, 0.1667, 0.2654], ["H", 0.3333, 0.5, 0.2654], ["H", 0.5, 0.8333, 0.2654], ["H", 0.6667, 0.6667, 0.2654], ["H", 0.6667, 0.1667, 0.2654], ["H", 0.8333, 0.5, 0.2654], ["H", 0.0, 0.8333, 0.2654], ["H", 1.0, 0.3333, 0.2654], ["Y", 0.174, 0.9921, 0.6808], ["Lu", 0.2302, 0.2211, 0.7467], ["O", 0.4733, 0.4751, 0.9035], ["O", 0.0111, 0.5015, 0.9597], ["O", 0.715, 0.17, 0.8452], ["O", 0.1269, 0.2918, 0.6566], ["Lu", 0.7416, 0.2442, 0.8024], ["O", 0.1408, 0.5525, 0.7684], ["O", 0.6365, 0.9211, 0.9108], ["O", 0.2684, 0.1564, 0.835], ["Lu", 0.4185, 0.1391, 0.866], ["O", 0.0165, 0.688, 0.7138], ["O", 0.9882, 0.9675, 0.8373], ["Lu", 0.6008, 0.5101, 0.8657], ["O", 0.9166, 0.2468, 0.7822], ["Y", 0.5598, 0.6989, 0.924], ["O", 0.6729, 0.3511, 0.659], ["O", 0.6638, 0.3133, 0.9575], ["O", 0.2836, 0.898, 0.7823], ["Lu", 0.9655, 0.8966, 0.7509], ["Y", 0.1719, 0.6817, 0.6846], ["O", 0.7991, 0.8946, 0.7795], ["Y", 0.8472, 0.3717, 0.8721], ["Lu", 0.8487, 0.5281, 0.6858], ["Lu", 0.4122, 0.0393, 0.7481], ["O", 0.3398, 0.6722, 0.6589], ["O", 0.6698, 0.5139, 0.7112], ["Lu", 0.1463, 0.7339, 0.7527], ["O", 0.6769, 0.0207, 0.7101], ["O", 0.3389, 0.1817, 0.9587], ["O", 0.5107, 0.0172, 0.6588], ["O", 0.1675, 0.8188, 0.9596], ["O", 0.3287, 0.171, 0.6575], ["Y", 0.1338, 0.4541, 0.8126], ["O", 0.767, 0.6668, 0.8371], ["O", 0.3292, 0.9399, 0.8442], ["O", 0.2747, 0.1491, 0.8975], ["O", 0.7213, 0.4429, 0.8929], ["Lu", 0.1595, 0.9477, 0.8155], ["O", 0.2672, 0.6599, 0.832], ["O", 0.7277, 0.7027, 0.8996], ["O", 0.3594, 0.3868, 0.716], ["O", 0.4604, 0.9824, 0.9607], ["Lu", 0.1166, 0.1613, 0.8701], ["Lu", 0.6745, 0.1834, 0.6848], ["O", 0.0391, 0.5356, 0.8977], ["Lu", 0.2862, 0.004, 0.9326], ["O", 0.4956, 0.5161, 0.6594], ["Lu", 0.8838, 0.6012, 0.811], ["Lu", 0.737, 0.021, 0.8722], ["O", 0.5542, 0.3235, 0.8403], ["O", 0.0978, 0.0647, 0.7804], ["O", 0.1848, 0.0117, 0.729], ["Y", 0.6357, 0.1163, 0.9342], ["Lu", 0.0096, 0.6632, 0.9348], ["O", 0.4995, 0.51, 0.9585], ["Lu", 0.6822, 0.6982, 0.6889], ["Lu", 0.6518, 0.8992, 0.7491], ["O", 0.1418, 0.3094, 0.9022], ["Lu", 0.0158, 0.3503, 0.931], ["O", 0.4667, 0.0643, 0.9038], ["Lu", 0.9176, 0.813, 0.8726], ["Lu", 0.6549, 0.4746, 0.9348], ["O", 0.8246, 0.8731, 0.7166], ["Lu", 0.4065, 0.3286, 0.8093], ["Y", 0.8982, 0.0676, 0.6865], ["O", 0.0015, 0.9879, 0.6587], ["O", 0.9913, 0.7543, 0.7776], ["Y", 0.281, 0.4584, 0.679], ["O", 0.7443, 0.4257, 0.7836], ["O", 0.8267, 0.1757, 0.6581], ["O", 0.8124, 0.3544, 0.7185], ["O", 0.8174, 0.6675, 0.6591], ["O", 0.6859, 0.8227, 0.9604], ["O", 0.915, 0.0011, 0.8895], ["Lu", 0.856, 0.9858, 0.9362], ["O", 0.3318, 0.8428, 0.7197], ["O", 0.829, 0.2132, 0.9019], ["Y", 0.9946, 0.3575, 0.7399], ["O", 0.668, 0.8467, 0.6599], ["O", 0.4918, 0.7392, 0.7785], ["O", 0.0935, 0.8251, 0.9], ["O", 0.0368, 0.1942, 0.7238], ["Y", 0.4291, 0.8612, 0.813], ["Lu", 0.6416, 0.3693, 0.744], ["O", 0.0625, 0.2576, 0.8354], ["O", 0.5225, 0.7148, 0.7176], ["O", 0.0409, 0.751, 0.8405], ["O", 0.5175, 0.1956, 0.7135], ["O", 0.0034, 0.5194, 0.6586], ["O", 0.6187, 0.8738, 0.8371], ["O", 0.189, 0.5224, 0.7139], ["O", 0.2705, 0.3899, 0.7779], ["O", 0.9325, 0.4489, 0.8269], ["O", 0.0232, 0.9982, 0.9581], ["Lu", 0.9539, 0.0894, 0.8053], ["O", 0.1743, 0.3559, 0.9601], ["Y", 0.4885, 0.3385, 0.6832], ["Lu", 0.3032, 0.3199, 0.9301], ["Lu", 0.3511, 0.5708, 0.7486], ["O", 0.4845, 0.5292, 0.8272], ["O", 0.8468, 0.157, 0.9583], ["O", 0.5867, 0.0507, 0.7748], ["Y", 0.1792, 0.7262, 0.8682], ["Lu", 0.5023, 0.8538, 0.6848], ["Lu", 0.6372, 0.7298, 0.8122], ["O", 0.1838, 0.8395, 0.6555], ["O", 0.4331, 0.2415, 0.7671], ["O", 0.8283, 0.6348, 0.9576]]}, "structure_after_r2scan": {"lattice_angstrom": [[9.567, 5.524, 0.0], [-9.567, 5.524, 0.0], [0.0, 0.0, 45.402]], "sites_fractional": [["Ga", 0.0003, 0.5022, 0.6182], ["Ga", 0.1686, 0.8354, 0.6156], ["Ga", 0.0009, 0.0004, 0.618], ["Ga", 0.1573, 0.3253, 0.6174], ["Ga", 0.3351, 0.6702, 0.6171], ["Ga", 0.3322, 0.1689, 0.6167], ["Ga", 0.5016, 0.5072, 0.618], ["Ga", 0.6688, 0.8394, 0.6191], ["Ga", 0.5006, 0.0061, 0.6184], ["Ga", 0.6696, 0.3393, 0.6176], ["Ga", 0.8334, 0.6711, 0.619], ["Ga", 0.8342, 0.1719, 0.6181], ["N", 0.168, 0.6675, 0.6034], ["N", 0.3356, 0.0042, 0.6031], ["N", 0.1652, 0.1648, 0.6027], ["N", 0.33, 0.499, 0.6047], ["N", 0.5017, 0.8381, 0.6044], ["N", 0.5011, 0.3387, 0.6045], ["N", 0.6673, 0.6724, 0.6042], ["N", 0.8352, 0.004, 0.6045], ["N", 0.6671, 0.1715, 0.6039], ["N", 0.8348, 0.5052, 0.604], ["N", 0.9997, 0.834, 0.6036], ["N", 0.9979, 0.3366, 0.6032], ["Ga", 0.1666, 0.6662, 0.5606], ["Ga", 0.3343, 0.0008, 0.5605], ["Ga", 0.1662, 0.1661, 0.5604], ["Ga", 0.3327, 0.4995, 0.5612], ["Ga", 0.5007, 0.8343, 0.5611], ["Ga", 0.5004, 0.3342, 0.5611], ["Ga", 0.6671, 0.6678, 0.5612], ["Ga", 0.8336, 0.0005, 0.5613], ["Ga", 0.6668, 0.1673, 0.561], ["Ga", 0.8338, 0.501, 0.5611], ["Ga", 0.9994, 0.8333, 0.5608], ["Ga", 0.9995, 0.3339, 0.5607], ["N", 0.0, 0.5, 0.5467], ["N", 0.1667, 0.8333, 0.5467], ["N", 0.0, 0.0, 0.5467], ["N", 0.1667, 0.3333, 0.5467], ["N", 0.3333, 0.6667, 0.5467], ["N", 0.3333, 0.1667, 0.5467], ["N", 0.5, 0.5, 0.5467], ["N", 0.6667, 0.8333, 0.5467], ["N", 0.5, 0.0, 0.5467], ["N", 0.6667, 0.3333, 0.5467], ["N", 0.8333, 0.6667, 0.5467], ["N", 0.8333, 0.1667, 0.5467], ["Ga", 0.0, 0.5, 0.5036], ["Ga", 0.1667, 0.8333, 0.5036], ["Ga", 0.0, 0.0, 0.5036], ["Ga", 0.1667, 0.3333, 0.5036], ["Ga", 0.3333, 0.6667, 0.5036], ["Ga", 0.3333, 0.1667, 0.5036], ["Ga", 0.5, 0.5, 0.5036], ["Ga", 0.6667, 0.8333, 0.5036], ["Ga", 0.5, 0.0, 0.5036], ["Ga", 0.6667, 0.3333, 0.5036], ["Ga", 0.8333, 0.6667, 0.5036], ["Ga", 0.8333, 0.1667, 0.5036], ["N", 0.1667, 0.6667, 0.4895], ["N", 0.3333, 1.0, 0.4895], ["N", 0.1667, 0.1667, 0.4895], ["N", 0.3333, 0.5, 0.4895], ["N", 0.5, 0.8333, 0.4895], ["N", 0.5, 0.3333, 0.4895], ["N", 0.6667, 0.6667, 0.4895], ["N", 0.8333, 1.0, 0.4895], ["N", 0.6667, 0.1667, 0.4895], ["N", 0.8333, 0.5, 0.4895], ["N", 0.0, 0.8333, 0.4895], ["N", 1.0, 0.3333, 0.4895], ["Ga", 0.1667, 0.6667, 0.4464], ["Ga", 0.3333, 1.0, 0.4464], ["Ga", 0.1667, 0.1667, 0.4464], ["Ga", 0.3333, 0.5, 0.4464], ["Ga", 0.5, 0.8333, 0.4464], ["Ga", 0.5, 0.3333, 0.4464], ["Ga", 0.6667, 0.6667, 0.4464], ["Ga", 0.8333, 1.0, 0.4464], ["Ga", 0.6667, 0.1667, 0.4464], ["Ga", 0.8333, 0.5, 0.4464], ["Ga", 0.0, 0.8333, 0.4464], ["Ga", 1.0, 0.3333, 0.4464], ["N", 0.0, 0.5, 0.4323], ["N", 0.1667, 0.8333, 0.4323], ["N", 0.0, 0.0, 0.4323], ["N", 0.1667, 0.3333, 0.4323], ["N", 0.3333, 0.6667, 0.4323], ["N", 0.3333, 0.1667, 0.4323], ["N", 0.5, 0.5, 0.4323], ["N", 0.6667, 0.8333, 0.4323], ["N", 0.5, 0.0, 0.4323], ["N", 0.6667, 0.3333, 0.4323], ["N", 0.8333, 0.6667, 0.4323], ["N", 0.8333, 0.1667, 0.4323], ["Ga", 0.0, 0.5, 0.3892], ["Ga", 0.1667, 0.8333, 0.3892], ["Ga", 0.0, 0.0, 0.3892], ["Ga", 0.1667, 0.3333, 0.3892], ["Ga", 0.3333, 0.6667, 0.3892], ["Ga", 0.3333, 0.1667, 0.3892], ["Ga", 0.5, 0.5, 0.3892], ["Ga", 0.6667, 0.8333, 0.3892], ["Ga", 0.5, 0.0, 0.3892], ["Ga", 0.6667, 0.3333, 0.3892], ["Ga", 0.8333, 0.6667, 0.3892], ["Ga", 0.8333, 0.1667, 0.3892], ["N", 0.1667, 0.6667, 0.3751], ["N", 0.3333, 1.0, 0.3751], ["N", 0.1667, 0.1667, 0.3751], ["N", 0.3333, 0.5, 0.3751], ["N", 0.5, 0.8333, 0.3751], ["N", 0.5, 0.3333, 0.3751], ["N", 0.6667, 0.6667, 0.3751], ["N", 0.8333, 1.0, 0.3751], ["N", 0.6667, 0.1667, 0.3751], ["N", 0.8333, 0.5, 0.3751], ["N", 0.0, 0.8333, 0.3751], ["N", 1.0, 0.3333, 0.3751], ["H", 0.3333, 1.0, 0.3526], ["H", 0.1667, 0.1667, 0.3526], ["H", 0.3333, 0.5, 0.3526], ["H", 0.5, 0.8333, 0.3526], ["H", 0.6667, 0.6667, 0.3526], ["H", 0.6667, 0.1667, 0.3526], ["H", 0.8333, 0.5, 0.3526], ["H", 0.0, 0.8333, 0.3526], ["H", 1.0, 0.3333, 0.3526], ["Ga", 0.9986, 0.4956, 0.9996], ["Ga", 0.1661, 0.831, 0.9995], ["Ga", 0.0066, 0.9979, 0.9985], ["Ga", 0.1645, 0.3313, 0.9997], ["Ga", 0.3327, 0.6641, 0.0079], ["Ga", 0.3341, 0.1685, 0.9992], ["Ga", 0.5007, 0.5002, 0.9996], ["Ga", 0.6714, 0.8299, 0.0006], ["Ga", 0.491, 0.9946, 0.9998], ["Ga", 0.6667, 0.3267, 0.999], ["Ga", 0.8325, 0.6618, 0.9988], ["Ga", 0.836, 0.1624, 0.9996], ["N", 0.1656, 0.664, 0.0146], ["N", 0.3285, 0.9991, 0.0146], ["N", 0.1678, 0.1673, 0.0141], ["N", 0.3336, 0.4974, 0.0148], ["N", 0.5022, 0.8316, 0.014], ["N", 0.5025, 0.3336, 0.0136], ["N", 0.6681, 0.663, 0.0144], ["N", 0.8374, 0.9975, 0.0139], ["N", 0.6655, 0.1595, 0.0132], ["N", 0.8322, 0.4952, 0.0138], ["N", 0.9983, 0.8277, 0.0137], ["N", 0.9985, 0.3306, 0.0143], ["Ga", 0.1644, 0.6666, 0.0579], ["Ga", 0.3322, 0.0004, 0.057], ["Ga", 0.1667, 0.1662, 0.0567], ["Ga", 0.3334, 0.4975, 0.058], ["Ga", 0.5024, 0.8354, 0.0578], ["Ga", 0.5005, 0.333, 0.0565], ["Ga", 0.6674, 0.6659, 0.057], ["Ga", 0.8349, 0.0004, 0.0567], ["Ga", 0.6671, 0.1663, 0.0565], ["Ga", 0.8326, 0.4994, 0.0566], ["Ga", 0.9991, 0.8326, 0.0565], ["Ga", 0.9996, 0.3328, 0.057], ["N", 0.0, 0.5, 0.0713], ["N", 0.1667, 0.8333, 0.0713], ["N", 0.0, 0.0, 0.0713], ["N", 0.1667, 0.3333, 0.0713], ["N", 0.3333, 0.6667, 0.0713], ["N", 0.3333, 0.1667, 0.0713], ["N", 0.5, 0.5, 0.0713], ["N", 0.6667, 0.8333, 0.0713], ["N", 0.5, 0.0, 0.0713], ["N", 0.6667, 0.3333, 0.0713], ["N", 0.8333, 0.6667, 0.0713], ["N", 0.8333, 0.1667, 0.0713], ["Ga", 0.0, 0.5, 0.1144], ["Ga", 0.1667, 0.8333, 0.1144], ["Ga", 0.0, 0.0, 0.1144], ["Ga", 0.1667, 0.3333, 0.1144], ["Ga", 0.3333, 0.6667, 0.1144], ["Ga", 0.3333, 0.1667, 0.1144], ["Ga", 0.5, 0.5, 0.1144], ["Ga", 0.6667, 0.8333, 0.1144], ["Ga", 0.5, 0.0, 0.1144], ["Ga", 0.6667, 0.3333, 0.1144], ["Ga", 0.8333, 0.6667, 0.1144], ["Ga", 0.8333, 0.1667, 0.1144], ["N", 0.1667, 0.6667, 0.1285], ["N", 0.3333, 1.0, 0.1285], ["N", 0.1667, 0.1667, 0.1285], ["N", 0.3333, 0.5, 0.1285], ["N", 0.5, 0.8333, 0.1285], ["N", 0.5, 0.3333, 0.1285], ["N", 0.6667, 0.6667, 0.1285], ["N", 0.8333, 1.0, 0.1285], ["N", 0.6667, 0.1667, 0.1285], ["N", 0.8333, 0.5, 0.1285], ["N", 0.0, 0.8333, 0.1285], ["N", 1.0, 0.3333, 0.1285], ["Ga", 0.1667, 0.6667, 0.1716], ["Ga", 0.3333, 1.0, 0.1716], ["Ga", 0.1667, 0.1667, 0.1716], ["Ga", 0.3333, 0.5, 0.1716], ["Ga", 0.5, 0.8333, 0.1716], ["Ga", 0.5, 0.3333, 0.1716], ["Ga", 0.6667, 0.6667, 0.1716], ["Ga", 0.8333, 1.0, 0.1716], ["Ga", 0.6667, 0.1667, 0.1716], ["Ga", 0.8333, 0.5, 0.1716], ["Ga", 0.0, 0.8333, 0.1716], ["Ga", 1.0, 0.3333, 0.1716], ["N", 0.0, 0.5, 0.1857], ["N", 0.1667, 0.8333, 0.1857], ["N", 0.0, 0.0, 0.1857], ["N", 0.1667, 0.3333, 0.1857], ["N", 0.3333, 0.6667, 0.1857], ["N", 0.3333, 0.1667, 0.1857], ["N", 0.5, 0.5, 0.1857], ["N", 0.6667, 0.8333, 0.1857], ["N", 0.5, 0.0, 0.1857], ["N", 0.6667, 0.3333, 0.1857], ["N", 0.8333, 0.6667, 0.1857], ["N", 0.8333, 0.1667, 0.1857], ["Ga", 0.0, 0.5, 0.2288], ["Ga", 0.1667, 0.8333, 0.2288], ["Ga", 0.0, 0.0, 0.2288], ["Ga", 0.1667, 0.3333, 0.2288], ["Ga", 0.3333, 0.6667, 0.2288], ["Ga", 0.3333, 0.1667, 0.2288], ["Ga", 0.5, 0.5, 0.2288], ["Ga", 0.6667, 0.8333, 0.2288], ["Ga", 0.5, 0.0, 0.2288], ["Ga", 0.6667, 0.3333, 0.2288], ["Ga", 0.8333, 0.6667, 0.2288], ["Ga", 0.8333, 0.1667, 0.2288], ["N", 0.1667, 0.6667, 0.2429], ["N", 0.3333, 1.0, 0.2429], ["N", 0.1667, 0.1667, 0.2429], ["N", 0.3333, 0.5, 0.2429], ["N", 0.5, 0.8333, 0.2429], ["N", 0.5, 0.3333, 0.2429], ["N", 0.6667, 0.6667, 0.2429], ["N", 0.8333, 1.0, 0.2429], ["N", 0.6667, 0.1667, 0.2429], ["N", 0.8333, 0.5, 0.2429], ["N", 0.0, 0.8333, 0.2429], ["N", 1.0, 0.3333, 0.2429], ["H", 0.3333, 1.0, 0.2654], ["H", 0.1667, 0.1667, 0.2654], ["H", 0.3333, 0.5, 0.2654], ["H", 0.5, 0.8333, 0.2654], ["H", 0.6667, 0.6667, 0.2654], ["H", 0.6667, 0.1667, 0.2654], ["H", 0.8333, 0.5, 0.2654], ["H", 0.0, 0.8333, 0.2654], ["H", 1.0, 0.3333, 0.2654], ["Y", 0.175, 0.9926, 0.6813], ["Lu", 0.2341, 0.2229, 0.7471], ["O", 0.4806, 0.4745, 0.9043], ["O", 0.0075, 0.501, 0.9595], ["O", 0.7193, 0.1718, 0.8448], ["O", 0.132, 0.2966, 0.6568], ["Lu", 0.7428, 0.2482, 0.8025], ["O", 0.1433, 0.5539, 0.7683], ["O", 0.6324, 0.9218, 0.9108], ["O", 0.2752, 0.1647, 0.8347], ["Lu", 0.4176, 0.141, 0.8664], ["O", 0.0178, 0.6877, 0.7136], ["O", 0.9929, 0.976, 0.8375], ["Lu", 0.6092, 0.5194, 0.8666], ["O", 0.9196, 0.2536, 0.7822], ["Y", 0.5605, 0.701, 0.9241], ["O", 0.6742, 0.352, 0.6592], ["O", 0.661, 0.3094, 0.9582], ["O", 0.284, 0.899, 0.7825], ["Lu", 0.9681, 0.9006, 0.7507], ["Y", 0.1724, 0.6813, 0.6844], ["O", 0.7999, 0.897, 0.7798], ["Y", 0.8452, 0.3753, 0.8718], ["Lu", 0.8499, 0.5295, 0.686], ["Lu", 0.4126, 0.0394, 0.748], ["O", 0.3415, 0.6739, 0.6589], ["O", 0.6705, 0.5152, 0.7115], ["Lu", 0.1474, 0.7345, 0.7525], ["O", 0.6772, 0.0216, 0.7103], ["O", 0.336, 0.1805, 0.9589], ["O", 0.5115, 0.0181, 0.659], ["O", 0.1604, 0.8141, 0.9594], ["O", 0.3283, 0.1703, 0.6576], ["Y", 0.135, 0.4571, 0.8125], ["O", 0.7716, 0.6751, 0.8371], ["O", 0.3301, 0.9428, 0.8443], ["O", 0.272, 0.1498, 0.8979], ["O", 0.7447, 0.471, 0.895], ["Lu", 0.1622, 0.9528, 0.8153], ["O", 0.2688, 0.6628, 0.8323], ["O", 0.7279, 0.7196, 0.898], ["O", 0.3612, 0.3865, 0.716], ["O", 0.4558, 0.9788, 0.9607], ["Lu", 0.1195, 0.1689, 0.8697], ["Lu", 0.6761, 0.1843, 0.6849], ["O", 0.0414, 0.5361, 0.8973], ["Lu", 0.2814, 0.0018, 0.9325], ["O", 0.4984, 0.5176, 0.6595], ["Lu", 0.8843, 0.6057, 0.8107], ["Lu", 0.7386, 0.0229, 0.8725], ["O", 0.5645, 0.3288, 0.8431], ["O", 0.0996, 0.0683, 0.7808], ["O", 0.1872, 0.0116, 0.7297], ["Y", 0.633, 0.1132, 0.9344], ["Lu", 0.0019, 0.659, 0.9336], ["O", 0.4965, 0.5104, 0.9591], ["Lu", 0.6809, 0.6971, 0.6892], ["Lu", 0.6516, 0.8991, 0.7492], ["O", 0.1467, 0.3182, 0.9018], ["Lu", 0.0143, 0.3512, 0.9305], ["O", 0.4662, 0.069, 0.9045], ["Lu", 0.9211, 0.821, 0.8723], ["Lu", 0.6505, 0.4696, 0.9362], ["O", 0.8223, 0.8716, 0.7171], ["Lu", 0.4209, 0.3347, 0.8094], ["Y", 0.8959, 0.064, 0.6868], ["O", 0.0043, 0.9904, 0.6589], ["O", 0.992, 0.7564, 0.7772], ["Y", 0.2856, 0.4621, 0.6792], ["O", 0.7309, 0.4265, 0.7852], ["O", 0.8288, 0.1757, 0.6584], ["O", 0.813, 0.3551, 0.7191], ["O", 0.8186, 0.6688, 0.6594], ["O", 0.6842, 0.8244, 0.9606], ["O", 0.9201, 0.0108, 0.8899], ["Lu", 0.8564, 0.9849, 0.9362], ["O", 0.3331, 0.8428, 0.7197], ["O", 0.8243, 0.2165, 0.9022], ["Y", 0.9962, 0.357, 0.7393], ["O", 0.67, 0.8485, 0.6603], ["O", 0.4915, 0.7402, 0.7788], ["O", 0.0933, 0.8268, 0.9], ["O", 0.0354, 0.1897, 0.7246], ["Y", 0.4296, 0.8635, 0.8131], ["Lu", 0.643, 0.3688, 0.7437], ["O", 0.0598, 0.262, 0.8356], ["O", 0.5218, 0.7141, 0.7178], ["O", 0.0431, 0.7562, 0.8402], ["O", 0.5179, 0.1956, 0.7133], ["O", 0.0031, 0.5192, 0.6588], ["O", 0.6184, 0.876, 0.8373], ["O", 0.1895, 0.5222, 0.7139], ["O", 0.2778, 0.3928, 0.7783], ["O", 0.933, 0.4532, 0.8267], ["O", 0.0209, 0.996, 0.9587], ["Lu", 0.9538, 0.093, 0.805], ["O", 0.171, 0.3541, 0.9601], ["Y", 0.4882, 0.3376, 0.6829], ["Lu", 0.3033, 0.321, 0.9302], ["Lu", 0.351, 0.5712, 0.7488], ["O", 0.4901, 0.5325, 0.8281], ["O", 0.8461, 0.1557, 0.9583], ["O", 0.5884, 0.0517, 0.7749], ["Y", 0.179, 0.7282, 0.8679], ["Lu", 0.5022, 0.8546, 0.685], ["Lu", 0.6386, 0.7338, 0.8124], ["O", 0.1841, 0.8408, 0.6558], ["O", 0.4333, 0.2387, 0.7672], ["O", 0.8235, 0.634, 0.958]]}, "definitions": "The barrier for holes is the channel's valence edge less the insulator's, and that for electrons is the insulator's conduction edge less the channel's. By our own rule, the glass's valence edge passes over one filled level for every 20 anions, which in oxides usually puts it 0.2 to 0.7 eV under the highest, and with nitrogen can put it further. Its conduction edge passes over up to as many empty levels that are spread over fewer than ten atoms.", "run_times": ["r²SCAN and HSE06 on the channel's crystal (4 atoms): 11 s on 16 vCPUs (Intel Xeon).", "melt, quench and vibrations of the glass with PET-MAD, 6 runs (100 atoms): 1,653 to 2,223 s each on 4 vCPUs (AMD EPYC).", "r²SCAN relaxation of the glass in the DFT code, 6 runs (100 atoms): 306 to 898 s each on 16 vCPUs (AMD EPYC, Intel Xeon).", "levels of the glass in the DFT code, once with HSE06 and twice with dielectric-dependent PBE0, 6 runs (100 atoms): 467 to 978 s each on 16 vCPUs (AMD EPYC, Intel Xeon).", "melt and quench of the insulator on the channel with PET-MAD, 10 runs (277 atoms): 701 to 1,663 s each on 16 vCPUs (AMD EPYC, Intel Xeon).", "r²SCAN relaxation of the stack in the DFT code, 10 runs (367 atoms): 334 to 920 s each on 16 vCPUs (AMD EPYC, Intel Xeon)."]}